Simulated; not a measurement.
{"material": "amorphous Zn₄₈Ge₃₀Ga₂₂ oxide", "nominal_atomic_percent": {"Ga": 9.13, "Ge": 12.45, "O": 58.51, "Zn": 19.92}, "how_its_cells_were_made": "The learned potential PET-MAD-S 1.6 cooled 6 melts of about 100 atoms (starting temperature 3300 to 3600 K) at 73 to 80 K/ps, with its pressure corrected to DFT's, to 45% of their starting temperature, and then to 300 K in a few ps. VASP, in r²SCAN+rVV10 without spin, then relaxed each glass's atoms and volume at 0 K. Springs kept the hot anions from pairing. So fast a quench leaves more disorder than a real glass has, and the composition may really crystallise or unmix.", "cell": "Number 1 of 6. One cell's values scatter about the glass's.", "atoms_in_the_cell": {"Ga": 10, "Ge": 12, "O": 59, "Zn": 20}, "structure": {"method": "A learned potential's quench, last relaxed in r²SCAN+rVV10 by our DFT code.", "cubic_cell_side_angstrom": 10.83, "positions_angstrom": {"Ga": [[9.74, 9.9, 3.32], [4.45, 9.23, 7.29], [9.49, 9.24, 8.88], [8.1, 1.93, 4.5], [3.41, 0.89, 5.82], [0.16, 2.18, 3.87], [1.41, 1.49, 1.03], [2.68, 7.23, 2.56], [10.71, 1.46, 9.11], [8.9, 0.02, 0.5]], "Ge": [[0.87, 4.76, 9.47], [7.13, 8.38, 7.11], [4.4, 2.15, 0.18], [7.2, 5.28, 6.79], [2.04, 10.33, 3.72], [6.56, 0.11, 6.09], [3.95, 9.94, 1.39], [2.59, 4.8, 4.31], [0.18, 5.89, 2.41], [1.47, 3.17, 6.78], [5.43, 1.58, 3.36], [1.52, 8.36, 8.15]], "O": [[7.64, 5.54, 3.35], [0.61, 9.27, 3.95], [7.67, 1.6, 6.31], [7.1, 6.95, 6.04], [2.67, 9.76, 7.97], [1.49, 4.74, 2.75], [7.82, 3.85, 0.43], [1.28, 3.68, 5.06], [5.88, 9.16, 5.83], [5.27, 2.39, 1.7], [2.79, 9.02, 0.23], [10.4, 5.86, 9.3], [2.05, 5.23, 10.64], [6.66, 0.44, 4.32], [8.6, 7.84, 8.05], [0.38, 8.68, 9.49], [3.98, 4.4, 3.28], [8.93, 5.08, 6.51], [6.81, 2.79, 3.46], [6.26, 4.28, 5.71], [3.75, 6.4, 1.35], [5.47, 7.08, 3.6], [4.39, 2.03, 4.71], [2.99, 2.26, 6.98], [9.3, 1.48, 10.35], [1.62, 4.59, 7.82], [10.35, 6.41, 3.97], [6.73, 6.5, 0.28], [2.3, 0.11, 2.01], [1.16, 0.63, 10.26], [5.51, 8.99, 1.06], [6.49, 5.4, 8.33], [7.71, 0.59, 1.75], [0.5, 7.74, 6.86], [0.14, 2.16, 7.28], [10.27, 10.08, 1.54], [3.15, 10.09, 5.09], [0.08, 2.23, 2.01], [4.22, 0.38, 10.77], [3.46, 4.81, 5.89], [9.49, 3.14, 4.3], [9.6, 0.61, 4.42], [5.11, 3.16, 9.85], [2.59, 7.1, 8.71], [1.57, 1.1, 4.43], [4.89, 0.0, 2.7], [8.2, 8.91, 3.34], [10.19, 10.74, 8.11], [1.01, 7.32, 1.72], [2.37, 6.63, 4.28], [8.32, 9.44, 10.28], [3.73, 7.79, 6.43], [7.91, 9.98, 6.83], [3.27, 8.91, 2.9], [4.96, 0.34, 6.96], [2.8, 2.66, 0.72], [9.91, 5.14, 1.35], [5.89, 8.59, 8.42], [0.32, 3.17, 9.94]], "Zn": [[6.52, 4.53, 9.99], [7.38, 7.36, 4.06], [6.7, 8.3, 10.26], [0.78, 9.05, 0.61], [9.12, 4.97, 4.54], [8.02, 5.57, 1.41], [2.99, 4.48, 1.41], [6.72, 9.91, 2.53], [0.75, 7.58, 4.98], [5.55, 7.06, 1.69], [4.67, 3.35, 6.21], [7.26, 2.42, 1.46], [9.87, 6.39, 7.6], [9.5, 0.67, 6.52], [9.75, 3.25, 0.53], [4.4, 8.23, 4.69], [2.86, 7.0, 10.57], [3.19, 6.13, 7.18], [2.73, 10.57, 9.68], [5.81, 4.92, 3.83]]}}, "density": {"method": "The volume that VASP's r²SCAN+rVV10 gave after the learned potential's quench.", "known_error": "It was 4% from the measured density (root mean square) in 45 oxide glasses and dense films.", "g_per_cm3": 4.99}, "thermal_conductivity": {"method": "Calculated by the harmonic theory of Allen and Feldman, in r²SCAN+rVV10 without spin, by our plane-wave PAW DFT code. That relaxed the cell's atoms again at its volume, to 0.003 eV/Å, and found its force constants by perturbation theory, at 500 eV and Γ. They were interpolated to 4×4×4 wavevectors, with the long-ranged forces of the Born charges. A mode's diffusivity sums its couplings to the others by the heat flux, and we gave that sum's delta function a Gaussian's standard deviation of 1 meV, which is four spacings of the lower half of the modes. The modes have Bose–Einstein statistics, and the structure is frozen at every temperature. Anharmonicity, the long free paths of sound waves, any electrons' heat and a film's interfaces are left out.", "known_error": "It usually reads low, and it failed its check on films. For about 55 bulk oxide glasses at room temperature, it gave a median 0.8 of the measured value, and 0.65 to 1.1 for eight in ten. About a quarter of those were measured as diffusivities, which we multiplied by our own heat capacities. For 19 oxide and nitride films the median was 0.8 too, but that range was 0.5 to 1.6, and it predicted the changes between one laboratory's films no better than assuming none. In–Zn and In–Ga–Zn oxides read 0.45 to 0.75, and no oxide of Hf or Zr could be checked. Other temperatures are nearly unchecked, and the cold values can be much lower still, as Si₃N₄'s was at 100 K.", "at_300_k_w_per_m_k": 0.681, "along_x_y_and_z_at_300_k_w_per_m_k": [0.696, 0.665, 0.682], "by_temperature_w_per_m_k": {"100 K": 0.397, "150 K": 0.514, "200 K": 0.591, "250 K": 0.644, "300 K": 0.681, "400 K": 0.727, "500 K": 0.753, "600 K": 0.768}}, "dielectric_response": {"method": "Perturbation theory in r²SCAN+rVV10 by our DFT code, on a shifted 2×2×2 mesh, with the ions' part from the harmonic modes at Γ. One soft mode can dominate that part in a cell.", "known_error": "These weren't themselves checked against measurements. In 356 oxide cells both constants were a median 2% above those of a method in VASP, whose static constant erred by about 25% against measured oxides. That one was 1.6 to 1.8 times too high for five of nine films with much La or Zr, and only 0.4 to 0.6 of the four highest measured constants, those of Nb₂O₅, SrTa₂O₆, LaLuO₃ and a bismuth borate.", "electronic_dielectric_constant": 3.52, "static_dielectric_constant": 10.8, "mean_born_charges_e": {"Ga": 2.88, "Ge": 3.4, "O": -1.9, "Zn": 2.14}}, "run_times": ["r²SCAN+rVV10 relaxation, perturbation theory with a field and Allen–Feldman sums in our DFT code (101 atoms): 446 s on 16 vCPUs (AMD EPYC)."]}